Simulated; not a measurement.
{"formula": "C10H12N2O2S", "space_group": "P-1", "property": "electric field gradients and quadrupole couplings", "method": {"name": "r²SCAN+rVV10", "program": "dft", "known_error": "In our tests on 74 crystals, 83 quadrupole couplings of various elements lay typically 10% from the measured ones, and within 25% four times in five, though small ones can be far off."}, "notes": ["The gradients are for atoms at rest. Vzz is the tensor's principal value of largest size. A coupling is the size of eQVzz/h, for the isotope's tabulated quadrupole moment Q (Stone, IAEA, INDC(NDS)-0833, 2021). A site's number counts its element's sites in the structure's order.", "Our tests had no ²H, and no ¹⁴N in a molecule. Where water or a CH₃, NH₃ or NH₄ group turns, a measured coupling is an average, and can be far smaller.", "The remaining notes are on the crystal's structure and ground state.", "In a crystal of molecules, the gap in r²SCAN+rVV10 was typically 35 to 45% narrower than by G₀W₀ in our tests."], "caution": "Some of these results are doubtful; see the notes after them.", "values": {"sites": {"C1": {"Vzz_1e21_V_per_m2": 3.13, "asymmetry": 0.04}, "C2": {"Vzz_1e21_V_per_m2": 2.95, "asymmetry": 0.13}, "C3": {"Vzz_1e21_V_per_m2": 2.9, "asymmetry": 0.14}, "C4": {"Vzz_1e21_V_per_m2": 2.55, "asymmetry": 0.87}, "C5": {"Vzz_1e21_V_per_m2": -2.96, "asymmetry": 0.32}, "C6": {"Vzz_1e21_V_per_m2": 3.03, "asymmetry": 0.09}, "C7": {"Vzz_1e21_V_per_m2": 2.74, "asymmetry": 0.21}, "C8": {"Vzz_1e21_V_per_m2": 0.68, "asymmetry": 0.43}, "C9": {"Vzz_1e21_V_per_m2": 5.19, "asymmetry": 0.1}, "C10": {"Vzz_1e21_V_per_m2": 2.21, "asymmetry": 0.81}, "H1": {"Vzz_1e21_V_per_m2": 2.87, "asymmetry": 0.05, "isotope": "2H", "quadrupole_coupling_size_MHz": 0.198, "highest_NQR_line_MHz": 0.151}, "H2": {"Vzz_1e21_V_per_m2": 2.84, "asymmetry": 0.06, "isotope": "2H", "quadrupole_coupling_size_MHz": 0.196, "highest_NQR_line_MHz": 0.15}, "H3": {"Vzz_1e21_V_per_m2": 2.8, "asymmetry": 0.22, "isotope": "2H", "quadrupole_coupling_size_MHz": 0.193, "highest_NQR_line_MHz": 0.155}, "H4": {"Vzz_1e21_V_per_m2": 2.81, "asymmetry": 0.03, "isotope": "2H", "quadrupole_coupling_size_MHz": 0.195, "highest_NQR_line_MHz": 0.147}, "H5": {"Vzz_1e21_V_per_m2": 2.73, "asymmetry": 0.08, "isotope": "2H", "quadrupole_coupling_size_MHz": 0.189, "highest_NQR_line_MHz": 0.146}, "H6": {"Vzz_1e21_V_per_m2": 2.91, "asymmetry": 0.05, "isotope": "2H", "quadrupole_coupling_size_MHz": 0.201, "highest_NQR_line_MHz": 0.153}, "H7": {"Vzz_1e21_V_per_m2": 2.74, "asymmetry": 0.03, "isotope": "2H", "quadrupole_coupling_size_MHz": 0.189, "highest_NQR_line_MHz": 0.144}, "H8": {"Vzz_1e21_V_per_m2": 2.86, "asymmetry": 0.06, "isotope": "2H", "quadrupole_coupling_size_MHz": 0.198, "highest_NQR_line_MHz": 0.151}, "H9": {"Vzz_1e21_V_per_m2": 3.13, "asymmetry": 0.17, "isotope": "2H", "quadrupole_coupling_size_MHz": 0.216, "highest_NQR_line_MHz": 0.171}, "H10": {"Vzz_1e21_V_per_m2": 2.68, "asymmetry": 0.08, "isotope": "2H", "quadrupole_coupling_size_MHz": 0.185, "highest_NQR_line_MHz": 0.143}, "H11": {"Vzz_1e21_V_per_m2": 2.89, "asymmetry": 0.07, "isotope": "2H", "quadrupole_coupling_size_MHz": 0.2, "highest_NQR_line_MHz": 0.153}, "H12": {"Vzz_1e21_V_per_m2": 2.8, "asymmetry": 0.03, "isotope": "2H", "quadrupole_coupling_size_MHz": 0.194, "highest_NQR_line_MHz": 0.146}, "O1": {"Vzz_1e21_V_per_m2": 15.7, "asymmetry": 0.51, "isotope": "17O", "quadrupole_coupling_size_MHz": 9.7, "highest_NQR_line_MHz": 2.78}, "O2": {"Vzz_1e21_V_per_m2": -13.1, "asymmetry": 0.46, "isotope": "17O", "quadrupole_coupling_size_MHz": 8.11, "highest_NQR_line_MHz": 2.34}, "N1": {"Vzz_1e21_V_per_m2": -7.49, "asymmetry": 0.4, "Vzz_axis": "at 89° to the line to its nearest atom, an H", "isotope": "14N", "quadrupole_coupling_size_MHz": 3.7, "highest_NQR_line_MHz": 3.15}, "N2": {"Vzz_1e21_V_per_m2": -7.35, "asymmetry": 0.51, "Vzz_axis": "at 89° to the line to its nearest atom, an H", "isotope": "14N", "quadrupole_coupling_size_MHz": 3.63, "highest_NQR_line_MHz": 3.19}, "S": {"Vzz_1e21_V_per_m2": 20.8, "asymmetry": 0.74, "isotope": "33S", "quadrupole_coupling_size_MHz": 34.9, "highest_NQR_line_MHz": 18.9}}}, "structure": {"cell": {"a": 5.62, "b": 10.112, "c": 10.141, "alpha": 109.39, "beta": 95.83, "gamma": 100.39}, "sites": [["C", "2i", 0.0195, 0.1983, 0.4748], ["C", "2i", 0.0619, 0.9467, 0.7749], ["C", "2i", 0.1216, 0.8458, 0.6596], ["C", "2i", 0.1154, 0.7578, 0.0765], ["C", "2i", 0.1421, 0.9981, 0.2456], ["C", "2i", 0.2225, 0.1418, 0.4943], ["C", "2i", 0.2846, 0.0418, 0.3794], ["C", "2i", 0.2935, 0.5073, 0.3432], ["C", "2i", 0.3433, 0.365, 0.2584], ["C", "2i", 0.403, 0.7186, 0.9063], ["H", "2i", 0.029, 0.7253, 0.4344], ["H", "2i", 0.1714, 0.9833, 0.8799], ["H", "2i", 0.1537, 0.5641, 0.9409], ["H", "2i", 0.1393, 0.488, 0.3971], ["H", "2i", 0.189, 0.2978, 0.175], ["H", "2i", 0.2808, 0.8025, 0.675], ["H", "2i", 0.245, 0.5649, 0.2742], ["H", "2i", 0.3285, 0.1748, 0.6], ["H", "2i", 0.3578, 0.9356, 0.086], ["H", "2i", 0.3876, 0.3036, 0.3242], ["H", "2i", 0.4426, -0.0032, 0.3916], ["H", "2i", 0.4532, 0.5749, 0.4229], ["O", "2i", 0.4476, 0.6047, 0.8086], ["O", "2i", 0.4915, 0.1567, 0.0676], ["N", "2i", 0.2144, 0.8989, 0.1285], ["N", "2i", 0.2156, 0.6738, 0.9698], ["S", "2i", 0.1225, 0.3221, 0.8679]], "relaxed_in": "r²SCAN+rVV10", "starting_structure": "a measured one from the Crystallography Open Database"}, "ground_state": {"method": "r²SCAN+rVV10", "program": "dft", "energy_above_hull_meV_per_atom": 174, "magnetic_order": "none"}, "notes_on_the_results": {"notes": ["By Löwdin's projections, N1's p orbital along the axis of Vzz holds 1.58 electrons, and the two across it 1.24 each on average; N2's p orbital along the axis of Vzz holds 1.59 electrons, and the two across it 1.24 each on average. These counts move charge from anions to cations, so they compare only between sites with like neighbours, and to about 0.03 electron. In our tests such counts followed large changes of a gradient, but not always those of about 10%.", "Where the asymmetry is near 1, Vzz's sign and axis say little.", "The remaining notes are on the crystal's structure and ground state.", "Its volume ends 8% smaller than in the measured structure from which it began. The calculation leaves out thermal and zero-point expansion."]}, "run_times": {"this_property": ["r²SCAN+rVV10 single point with electric field gradients (54 atoms, 96 k-points): 48 s on 16 vCPUs (Intel Xeon).", "r²SCAN+rVV10 single point (54 atoms, 96 k-points): 69 s on 16 vCPUs (Intel Xeon).", "Together these used 31 vCPU-minutes."]}}